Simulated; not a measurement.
{"formula": "TiTaN", "space_group": "P4/mmm", "property": "electric field gradients and quadrupole couplings", "method": {"name": "r²SCAN", "program": "dft", "known_error": "In our tests on 74 crystals, 83 quadrupole couplings of various elements lay typically 10% from the measured ones, and within 25% four times in five, though small ones can be far off."}, "notes": ["The gradients are for atoms at rest. Vzz is the tensor's principal value of largest size. A coupling is the size of eQVzz/h, for the isotope's tabulated quadrupole moment Q (Stone, IAEA, INDC(NDS)-0833, 2021).", "Spin–orbit coupling is left out, which can move the gradients at and beside Ta. In our tests it moved some heavy elements' by next to nothing, and Bi's in Bi₂Se₃ by over half."], "caution": "Some of these results are doubtful; see the notes after them.", "structure": {"cell": {"a": 2.932, "c": 4.411}, "sites": [["Ti", "1a", 0, 0, 0], ["Ta", "1d", 0.5, 0.5, 0.5], ["N", "1c", 0.5, 0.5, 0]], "relaxed_in": "r²SCAN", "starting_structure": "a calculated one from the Alexandria database"}, "values": {"sites": {"Ti": {"Vzz_1e21_V_per_m2": 1.78, "asymmetry": 0.0, "isotope": "49Ti", "quadrupole_coupling_size_MHz": 10.6, "highest_NQR_line_MHz": 2.28}, "Ta": {"Vzz_1e21_V_per_m2": -10.3, "asymmetry": 0.0, "isotope": "181Ta", "quadrupole_coupling_size_MHz": 790, "highest_NQR_line_MHz": 169}, "N": {"Vzz_1e21_V_per_m2": 0.51, "asymmetry": 0.0, "Vzz_axis": "along c (towards a neighbouring Ta)", "isotope": "14N", "quadrupole_coupling_size_MHz": 0.252, "highest_NQR_line_MHz": 0.189}}}, "ground_state": {"method": "r²SCAN", "program": "dft", "energy_above_hull_meV_per_atom": 91, "magnetic_order": "none"}, "notes_on_the_results": {"notes": ["By Löwdin's projections, N's p orbital along the axis of Vzz holds 1.42 electrons, and the two across it 1.42 each on average. These counts move charge from anions to cations, so they compare only between sites with like neighbours, and to about 0.03 electron. In our tests an imbalance of under 0.2 electron followed the gradient poorly.", "At Ti and Ta, a coarser mesh of k-points may change the gradient by up to a quarter, or by 0.04 × 10²¹ V/m² where it is small."]}, "run_times": {"this_property": ["r²SCAN single point with electric field gradients (3 atoms, 26,244 k-points): 8 s on 16 vCPUs (AMD EPYC).", "r²SCAN single point with electric field gradients (3 atoms, 10,192 k-points): 14 s on 4 vCPUs (AMD EPYC).", "r²SCAN single point (3 atoms, 5,632 k-points): 11 s on 4 vCPUs (AMD EPYC).", "Together these used 3.8 vCPU-minutes."]}}